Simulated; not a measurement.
{"formula": "Cd5TeS4", "space_group": "I-4m2", "property": "piezoelectric response", "method": {"name": "r²SCAN+rVV10, from the Berry phases and stresses of strained cells, the Born charges and the vibrations at Γ, at 0 K, with the response to a field in r²SCAN", "program": "dft", "known_error": "In our tests of r²SCAN on three crystals like wurtzite, d₃₃ was 2 to 20% from the measured one, and a soft crystal's coefficients, or those whose electrons' and atoms' parts largely cancel, can be much further off."}, "notes": ["The coefficients are the independent ones of one domain, in Voigt's notation, with x along a and y in the plane of a and b. e is for a held strain, and d for a free crystal.", "The values leave out spin–orbit coupling.", "The remaining notes are on the crystal's structure and ground state.", "Without spin–orbit coupling, a narrow gap in r²SCAN+rVV10 of a compound of Sb, Te, Hg or Tl can be too wide as well as too narrow.", "With spin–orbit coupling a gap in r²SCAN+rVV10 is usually too narrow, so it needn't be nearer the real one than the gap without."], "caution": "The crystal's structure or ground state is in some doubt; see the notes after the results.", "structure": {"cell": {"a": 4.256, "c": 29.538}, "sites": [["Cd", "2a", 0, 0, 0], ["Cd", "4e", 0, 0, 0.1896], ["Cd", "4e", 0, 0, 0.4056], ["Te", "2c", 0, 0.5, 0.25], ["S", "4f", 0, 0.5, 0.0472], ["S", "4f", 0, 0.5, 0.6418]], "relaxed_in": "r²SCAN+rVV10", "starting_structure": "a calculated one from the Materials Project"}, "values": {"largest_longitudinal_e_C_per_m2": 0.29, "largest_longitudinal_d_pC_per_N": 6.6, "largest_shear_d_pC_per_N": 11.7, "size_of_hydrostatic_d_pC_per_N": 0.0, "largest_longitudinal_g_mV_m_per_N": 75.9, "largest_thickness_coupling_k2_percent": 1.1, "largest_shear_thickness_coupling_k2_percent": 3.4, "largest_clamped_film_e31f_C_per_m2": 0.3, "largest_harvesting_figure_GPa": 1.1, "e_C_per_m2": {"e15": -0.24, "e31": -0.28}, "d_pC_per_N": {"d15": -11.4, "d31": -5.8}, "elastic_constants_GPa": {"C11": 86.4, "C12": 38.6, "C13": 52.4, "C33": 65.0, "C44": 21.0, "C66": 9.4}}, "ground_state": {"method": "r²SCAN+rVV10", "program": "dft", "energy_above_hull_meV_per_atom": 23, "magnetic_order": "none"}, "notes_on_the_results": {"notes": ["The longitudinal e is largest in size along (x, y, z) = (0.82, 0.00, 0.58), at −0.29 C/m². Of that, +0.71 comes from the electrons with the atoms held, and −1.00 from the atoms' shifts.", "A plate's most nearly longitudinal thickness vibration has a coupling k² of up to 1.1%, with the plate's normal along (x, y, z) = (0.80, 0.00, 0.59). Along it, the static permittivity with the cell held is 9.6, and the stiffness against stretching is 87 GPa. A shear thickness vibration's k² is up to 3.4%, with the normal along (x, y, z) = (0.49, 0.49, 0.72). Its motion is along (x, y, z) = (0.71, −0.71, 0.00), with an e of 0.26 C/m² in size and a stiffness at zero field of 22.4 GPa. The static permittivity along that normal is 9.5.", "In a film that its substrate holds in the plane, the transverse coefficient e₃₁,f, which is the charge on its faces for a stretch in the plane, is up to 0.30 C/m² in size, with the film's normal along (x, y, z) = (0.82, 0.00, 0.57). With that normal, e₃₁,f is +0.30 C/m² for a stretch along (x, y, z) = (0.00, 1.00, 0.00), against +0.28 for one across that. Of the +0.30, −0.72 comes from the electrons with the atoms held, and +1.02 from the atoms' shifts. The harvesting figure e₃₁,f²/ε is up to 1.1 GPa, with the normal along (x, y, z) = (0.82, 0.00, 0.57), where the film's relative permittivity is 9.7.", "In size, the largest longitudinal d is 6.6 pC/N, along (x, y, z) = (0.82, 0.00, 0.58). The largest voltage coefficient g of a plate with electrodes on its faces, which is d over the free crystal's permittivity, both along its normal, is 75.9 mV m/N, along (x, y, z) = (0.82, 0.00, 0.58). The largest shear coefficient of any cut is 11.7 pC/N in size, with the field along c, and the shear in the plane normal to the field. The crystal isn't polar, so an equal pressure on all sides gives no polarisation.", "The remaining notes are on the crystal's structure and ground state.", "Learned potentials relaxed some other structures of this formula and put them higher, and DFT didn't calculate them, so one may still be lower."]}, "run_times": {"this_property": ["r²SCAN+rVV10 finite-difference Γ-point phonons with their ground state (10 atoms, 100 k-points): 87 s on 16 vCPUs (AMD EPYC).", "r²SCAN DFPT permittivity and Born charges with their ground state (10 atoms, 100 k-points, 675-point k-mesh for the density and further k-points of its own for the field's response): 73 s on 16 vCPUs (AMD EPYC).", "r²SCAN+rVV10 single point with Berry-phase polarisation, 5 runs (10 atoms, 11×11×11 k-mesh): 2.1 to 4.2 min each on 16 vCPUs (AMD EPYC), summing to 16 min.", "Together these used 5.0 vCPU-hours."]}}